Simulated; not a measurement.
{"formula": "Cs6RuF12", "space_group": "R-3", "property": "magnetic ground state among collinear orders", "method": {"name": "r²SCAN", "program": "dft", "known_error": "On oxides and halides that come out as metals without a U in our tests, it told rightly whether a magnet has a net moment or is an antiferromagnet in 25 of 44, and gave moments to 32 of 38 that have no magnetic order. Its competing phases and elements may have used any of our builds. Put on one zero, their energies agreed within 0.13 meV per atom in nine of ten, but about one magnetic run in fifty ended in another state."}, "notes": ["The moments are spins alone, and a site's is that within a sphere whose radius is about 0.4 of its atom's shortest bond. That holds only a third to three quarters of a 4d or 5d ion's spin.", "A label such as F1 counts that element's sites, in the structure's order.", "Without a U, r²SCAN can turn an insulating oxide or halide with moments into a metal.", "r²SCAN can give a metal moments that are too large, or that the real one lacks, and can choose the wrong order."], "caution": "Some of these results are doubtful; see the notes after them.", "structure": {"cell": {"a": 12.709, "c": 11.61}, "sites": [["Cs", "18f", 0.026, 0.233, 0.648], ["Ru", "3a", 0, 0, 0], ["F", "18f", 0.0209, 0.1296, 0.9075], ["F", "18f", 0.0191, 0.2257, 0.3977]], "relaxed_in": "r²SCAN", "starting_structure": "a calculated one from the Alexandria database"}, "values": {"magnetic_order": "ferromagnetic", "kind_of_order_is_decided_in_this_method": false, "net_moment_μB_per_formula_unit": 4.0, "magnetisation_T": 0.086, "site_moments_μB": {"Ru": 1.64, "F1": 0.12, "F2": 0.15}, "spin_polarisation_at_fermi_level_percent": -100, "whole_band_gap_of_the_insulating_spin_eV": 3.6, "list_of_orders": [{"order": "parallel spins", "energy_meV_per_magnetic_atom": 0}, {"order": "spins opposed in all of the Ru–Ru pairs at 8.30 Å", "energy_meV_per_magnetic_atom": 1.4}, {"order": "spins opposed in 1/3 of the Ru–Ru pairs at 8.30 Å", "energy_meV_per_magnetic_atom": 8.8}, {"order": "spins opposed in 2/3 of the Ru–Ru pairs at 8.30 Å", "energy_meV_per_magnetic_atom": 9.2}]}, "ground_state": {"method": "r²SCAN", "program": "dft", "energy_above_hull_meV_per_atom": 54}, "notes_on_the_results": {"notes": ["By their coarse meshes of k-points, the list's energies can be several meV off.", "The polarisation is averaged over about 0.1 eV, and is negative since it favours the minority spin.", "The magnetic order is undecided, since the lowest states are too close to rank with confidence. One of them has opposed spins and no net moment, and the values are for another.", "This is the lowest state found from seven collinear starts. The list's distances and energies, per Ru, are from rougher runs with fewer k-points, on the structure relaxed from parallel spins. With the full k-points, and relaxed only where that promised a gain, the best other state lies 1.3 meV per Ru higher. The list leaves out the state without moments, which lies at +1867.", "The Ru ions lie on a symmetry axis and, by a rough count from the net moment, may have their d level partly filled. Uniform strains that split it led to no clearly lower state, but no run started from a Jahn–Teller distortion that alternates from ion to ion. So r²SCAN could have missed a gap that needs such a distortion, or an order of the orbitals or charges.", "The ground state's Fermi level lies about 0.1 eV below a gap of about 0.9 eV, with 1 hole between them for every 19 atoms. It is a half-metal, with its gap in the majority spin.", "The ground state leaves out spin–orbit coupling, which is strong on Ru, and can change or remove the moments, and with them the order and any gap."]}}